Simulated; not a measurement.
{"formula": "LaTa2Co9", "space_group": "R-3m", "property": "Bader charges", "method": {"name": "r²SCAN, with Bader's analysis of the density", "program": "our DFT code", "known_error": "In our tests on over 100 crystals, our DFT code's and VASP's mean charges of an element differed by 0.01 e in the median, and by about 0.3 e at most, in perchlorates, where our DFT code's match a calculation with all the electrons."}, "notes": ["Sites are numbered by element in the order of the structure's list, and are given only where an element's atoms differ by 0.05 e or more.", "A Bader charge is not an oxidation state: in a salt it's usually smaller, and in an alloy it also counts how the atoms share the space.", "Our own script averages the atoms' charges, and gives any maximum of the density on a bond between two like atoms of a non-metal or metalloid to those atoms.", "Electrons between the atoms, as in an electride, count as an atom's unless the density has a maximum there.", "The values leave out spin–orbit coupling.", "The remaining notes are on the crystal's structure and ground state.", "r²SCAN puts the magnetic metals Cr, Fe and Co too low in energy beside many of their compounds, so one that has been made can seem unstable, most of all where that element is among its competing phases.", "r²SCAN can give a metal moments that are too large, or that the real one lacks, and can choose the wrong order."], "caution": "The crystal's structure or ground state is in some doubt; see the notes after the results.", "values": {"mean_charges_e": {"La": 1.28, "Ta": 1.01, "Co": -0.37}, "charges_of_unlike_sites_e": {"Co1": -0.46, "Co2": -0.24, "Co3": -0.39}, "mean_basin_volumes_Å3": {"La": 18.2, "Ta": 15.0, "Co": 12.6}}, "structure": {"cell": {"a": 4.84, "c": 23.833}, "sites": [["La", "3a", 0, 0, 0], ["Ta", "6c", 0, 0, 0.1456], ["Co", "3b", 0, 0, 0.5], ["Co", "6c", 0, 0, 0.331], ["Co", "18h", 0.1654, 0.8346, 0.2463]], "relaxed_in": "r²SCAN", "starting_structure": "a guess, made by putting other elements into a known structure and scaling its cell"}, "ground_state": {"method": "r²SCAN", "program": "our DFT code", "energy_above_hull_meV_per_atom": 105, "magnetic_order": "antiferromagnetic", "kind_of_order_is_decided_in_this_method": false}, "notes_on_the_results": {"notes": ["The remaining notes are on the crystal's structure and ground state.", "The magnetic order is undecided, since the lowest states are too close to rank with confidence.", "In its magnetic order, a distortion shifts atoms by up to 0.04 Å, which is averaged out in the structure that is given."]}, "run_times": {"this_property": ["Our DFT code, r²SCAN single point with Bader charges (24 atoms, 392 k-points, spin-polarised): 5.6 min on 16 vCPUs (Intel Xeon)."]}}